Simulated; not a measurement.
{"formula": "Lu2TiO5", "space_group": "Pnma", "property": "dielectric response", "method": {"name": "r²SCAN perturbation theory, at 0 K", "program": "dft", "known_error": "In our tests against measurements, in r²SCAN, electronic permittivities under 5, in transition metals' compounds, were typically 10% off (4 crystals), and static ones from 20 to 40 were 16% off (20, mostly measured at room temperature)."}, "notes": ["The indices and the reflectance, at normal incidence, hold well below the gap and above the vibrations, and the polarisability is by Clausius and Mossotti's relation. A single permittivity is a mean over directions, and the single index and the reflectance follow from the mean electronic permittivity. The principal indices are listed lowest first, and the birefringence is their spread.", "Tensors have x along a and y in the plane of a and b, and a Born tensor is that of the atom at its site's listed position, with a row for each direction of the field. An element's sites are numbered in the structure's order.", "The listed frequencies are harmonic, at Γ and transverse, with each degenerate set given once. Stability away from Γ wasn't calculated.", "The remaining notes are on the crystal's structure and ground state.", "In a wide-gap oxide of Ti, V, Nb, Ta, Mo or W, the gap in r²SCAN is typically 0 to 15% below the measured edge of absorption, by our tests."], "caution": "Some of these results are doubtful; see the notes after them.", "structure": {"cell": {"a": 7.251, "b": 3.573, "c": 15.155}, "sites": [["Lu", "4c", 0.0883, 0.25, 0.0895], ["Lu", "4c", 0.1444, 0.25, 0.7342], ["Ti", "4c", 0.1236, 0.25, 0.426], ["O", "4c", 0.2808, 0.25, 0.3292], ["O", "4c", 0.3472, 0.25, 0.5019], ["O", "4c", 0.3919, 0.25, 0.1493], ["O", "4c", 0.4216, 0.25, 0.9537], ["O", "4c", 0.4146, 0.25, 0.679]], "relaxed_in": "r²SCAN", "starting_structure": "a calculated one from the Materials Project"}, "values": {"static_permittivity": 28.6, "electronic_permittivity": 4.68, "ionic_permittivity": 23.9, "refractive_index": 2.16, "principal_refractive_indices": [2.112, 2.136, 2.242], "birefringence": 0.13, "reflectance_below_the_gap": 0.135, "electronic_polarisability_Å3_per_formula_unit": 12.9, "static_permittivity_tensor": [[35.6, 0, 0], [0, 22.5, 0], [0, 0, 27.9]], "electronic_permittivity_tensor": [[4.56, 0, 0], [0, 5.03, 0], [0, 0, 4.46]], "born_charges_e": [{"site": "Lu1", "mean": 3.83, "tensor": [[3.9, 0, 0.17], [0, 3.97, 0], [0.13, 0, 3.63]]}, {"site": "Lu2", "mean": 3.95, "tensor": [[3.65, 0, -0.17], [0, 3.96, 0], [-0.49, 0, 4.22]]}, {"site": "Ti", "mean": 5.63, "tensor": [[5.36, 0, 0.1], [0, 6.84, 0], [0.17, 0, 4.71]]}, {"site": "O1", "mean": -2.47, "tensor": [[-2.5, 0, 0.99], [0, -1.85, 0], [0.95, 0, -3.07]]}, {"site": "O2", "mean": -2.61, "tensor": [[-2.98, 0, -0.45], [0, -2.29, 0], [-0.77, 0, -2.54]]}, {"site": "O3", "mean": -2.66, "tensor": [[-2.99, 0, 0.76], [0, -2.48, 0], [0.63, 0, -2.52]]}, {"site": "O4", "mean": -3.06, "tensor": [[-1.58, 0, -0.35], [0, -5.8, 0], [-0.37, 0, -1.8]]}, {"site": "O5", "mean": -2.61, "tensor": [[-2.86, 0, -0.27], [0, -2.35, 0], [0.09, 0, -2.62]]}], "infrared_active_frequencies_cm-1": [62, 72, 101, 103, 104, 111, 139, 146, 155, 165, 176, 202, 229, 254, 291, 300, 306, 319, 320, 333, 352, 365, 394, 400, 424, 436, 443, 457, 521, 522, 545, 560, 599, 627, 630, 708, 717], "permittivity_that_each_adds": [0.59, 0.06, 0.28, 0.13, 4.32, 0.03, 3.59, 0.17, 0.49, 2.96, 0.02, 0.05, 0.08, 0.01, 0.78, 0.34, 0.15, 1.18, 3.14, 1.59, 1.3, 0.43, 0.08, 0.04, 0.51, 0.15, 0.08, 0.26, 0.02, 0.02, 0.89, 0.03, 0.08, 0.01, 0.02, 0.04, 0.01], "other_optical_frequencies_cm-1": [47, 54, 60, 67, 70, 75, 91, 98, 108, 110, 112, 119, 142, 152, 162, 174, 184, 187, 194, 207, 211, 238, 259, 284, 287, 301, 311, 313, 335, 335, 336, 368, 382, 392, 396, 401, 409, 432, 436, 436, 443, 443, 447, 474, 496, 500, 541, 543, 546, 604, 616, 650, 650, 660, 730, 755], "highest_polar_longitudinal_frequency_cm-1": 806}, "ground_state": {"method": "r²SCAN", "program": "dft", "energy_above_hull_meV_per_atom": 15, "magnetic_order": "none"}, "notes_on_the_results": {"notes": ["The k-mesh may be coarse for the vibrations. It wasn't refined further, since a small error in their forces would change the static permittivity by under 4%.", "Of the 23.9 that the ions add to the mean permittivity, 4.32 comes from the vibration at 104 cm⁻¹ (kinetic energy 81% Lu and 17% O), 3.59 from that at 139 cm⁻¹ (72% O, 18% Lu and 11% Ti) and 3.14 from that at 320 cm⁻¹ (85% O). The lowest vibration that adds 0.1 or more is at 62 cm⁻¹ (85% Lu), and adds 0.59. The polar vibrations' mean frequency, weighted by what each adds and taken over inverse squares, is 153 cm⁻¹.", "The lowest optical vibration's kinetic energy is 95% Lu, and the highest one's 85% O and 14% Ti.", "The structure's symmetry forbids piezoelectricity.", "The remaining notes are on the crystal's structure and ground state.", "The crystal lies 15 meV per atom above another structure of this formula, one from the Materials Project in space group Pnma too but with its atoms arranged differently."]}, "run_times": {"this_property": ["r²SCAN DFPT Γ-point phonons, permittivity and Born charges with their ground state (32 atoms, 30 k-points, further k-points of its own for the field's response): 2.2 min on 16 vCPUs (Intel Xeon)."]}}